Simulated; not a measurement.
{"formula": "Na4LiBi5", "space_group": "P4/mmm", "property": "optical response and colour of a metal", "method": {"name": "r²SCAN+rVV10", "program": "dft", "known_error": "In our tests on 21 metals, its reflectance near 633 nm missed the measured one by 4 percentage points in the median, but by 19 to 28 in copper, TiN and AuAl₂, and in an earlier test by 38 in VN."}, "notes": ["The spectrum is that of independent particles, without local fields or spin–orbit coupling. The free electrons' damping isn't calculated, but taken as 0.1 eV. The transitions between bands are smeared by 0.1 eV, and their lifetimes, which would smooth peaks and dips, are left out.", "The lowest plasmon is taken as the first energy at which ε₁ rises through zero with an ε₂ under 2, or under 5 if that zero is sharp. The strongest peak of energy loss can lie far higher."], "values": {"unscreened_plasma_energy_of_free_electrons_eV": 7.56, "least_unscreened_plasma_energy_over_polarisations_eV": 2.4, "polarisation_of_plasmon_and_onset": "across c", "lowest_plasmon_eV": 3.62, "interband_onset_eV": null, "width_of_clear_window_above_plasmon_eV": 0.09, "reflectance_percent": {"450 nm": 73, "550 nm": 72, "633 nm": 70, "650 nm": 69}, "permittivity_at_633_nm": {"ε1": -12, "ε2": 1.3}, "interband_ε2": {"0.5 eV": 23, "0.75 eV": 5.2, "1 eV": 1.5, "1.25 eV": 1.6, "1.5 eV": 0.72, "2 eV": 0.49, "3 eV": 1.5, "5 eV": 3.9}, "plasmonic_quality_−ε1/ε2_at_633_nm": 9.2, "colour_CIELAB": {"L*": 88, "a*": 0, "b*": -1, "C*": 1}, "sunlight_absorbed_by_an_opaque_piece_percent": 25, "daylight_through_a_10_nm_film_percent": 51, "width_of_hyperbolic_range_eV": 1.75, "absorption_of_a_small_sphere_in_water_um2_per_um3": {"400 to 700 nm": 9.6, "700 to 1350 nm": 6.6}, "mean_interband_ε2_from_800_to_2500_nm": 4.1}, "structure": {"cell": {"a": 3.373, "c": 23.613}, "sites": [["Na", "2g", 0, 0, 0.1922], ["Na", "2g", 0, 0, 0.3975], ["Li", "1a", 0, 0, 0], ["Bi", "1d", 0.5, 0.5, 0.5], ["Bi", "2h", 0.5, 0.5, 0.0883], ["Bi", "2h", 0.5, 0.5, 0.2949]], "relaxed_in": "r²SCAN+rVV10", "starting_structure": "a calculated one from the Alexandria database"}, "ground_state": {"method": "r²SCAN+rVV10", "program": "dft", "energy_above_hull_meV_per_atom": 3, "magnetic_order": "none"}, "notes_on_the_results": {"notes": ["A reflectance is a flat surface's at normal incidence, and the colour is that of its mirror reflection in daylight. They and ε are means over polarisations. The film is free-standing, and the sunlight is AM1.5G. The sphere is far smaller than the wavelength, and a value for a range is a mean over photon energy.", "The crystal is so anisotropic that the film is calculated from the whole tensor of ε, and not from its mean. The film's value is the daylight that passes through flat grains which are much wider than the wavelength, averaged over all their orientations, for unpolarised light that falls face on. A single crystal 10 nm thick would pass 30 to 64%, depending on its orientation. A film whose grains are far smaller than its thickness would pass 51%, by Bruggeman's effective medium. We haven't tested either model of the grains against a measured film, and grains of a size between them can give a value outside both.", "The free electrons' plasma energy is 7.56 eV (9.1 across c and 2.4 along c). The plasmon is given for light polarised across c, where the crystal conducts best. With the transitions between bands, the lowest plasmon lies at 3.62 eV, where that polarisation's ε₁ rises through zero and ε₂, with the free electrons' part, is 0.73. By axis, the lowest plasmons are: 3.62 eV across c and 1.44 eV along c.", "Up to 8 eV, the mean ε₂ of the transitions between bands has local peaks of 0.98 at 2.3 eV, 7.9 at 3.4 eV, 9.6 at 4.3 eV and 8.6 at 6.0 eV. For light polarised across c, the ε₂ of the transitions between bands is already over 1 at 0.3 eV, the lowest energy that is looked at, so no onset is given. But it falls under 1 higher up. Counting only energies below 5 eV, it stays there longest from 1.13 eV, and that stretch ends at 3.70 eV. It stays under 1 from the plasmon up to 3.70 eV, which is a clear window of 0.09 eV, less than the transitions are smeared by.", "At 633 nm, by axis, ε is −20 + 1.4i across c and 5.2 + 0.91i along c. Depending on the polarisation, it reflects 97% across c and 16% along c, a contrast of 81 points.", "Between 0.5 and 5 eV, a small sphere of it in water absorbs with its most prominent peak at 3.21 eV, where its cross-section for each volume is 465 μm² per μm³ and ε is −3.6 + 0.49i for the polarisation that absorbs most. The sphere's plasmon needs ε₁ near −3.5 and a small ε₂.", "From 1.52 eV to 3.27 eV the crystal is hyperbolic: ε₁ is negative for one polarisation and positive for another, and in both larger in size than ε₂. The loss matters least at 2.60 eV, where ε is −9.3 + 0.69i across c and 9.2 + 1.4i along c. Its lower end is set by the positive ε₁, and just beyond it ε is 1.3 + 1.4i along c. Its upper end is set by the positive ε₁, and just beyond it ε is 18 + 19i along c."]}, "run_times": {"this_property": ["r²SCAN+rVV10 single point with independent-particle optics (10 atoms, 242 k-points, 136 bands, k·p interpolation between the k-points): 85 s on 4 vCPUs (AMD EPYC)."]}}